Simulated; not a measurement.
{"material": "amorphous SiO₂/largely crystalline HfO₂ with an oxide layer of 50% Sc and 50% W", "family": "dipole layers between amorphous silica and largely crystalline hafnia", "design": {"dopant": "W", "codopant": "Sc", "share": 50}, "added_cations_1e14_per_cm2": {"Sc": 3.63, "W": 3.63}, "method": "Learned potentials made this structure. NEP89 quenched the two films, and PET-MAD relaxed them, and then, with every mass set to 25 u, melted the middle of the stack at 5000 K, held it at 3200 K for 4.5 ps, cooled it to 1400 K in 9 ps and then to 100 K, and relaxed it. r²SCAN at 500 eV (PAW, Γ point, dipole correction) then relaxed it for up to 12 steps, towards 0.12 eV/Å. Atoms tagged 0 stayed where the potentials put them, and those tagged 2 moved as one body. The undoped stacks' and crystalline oxides' values were calculated beforehand in the DFT code, with the same PAW files. A threshold shift is the vacuum step of a blank, which is the same stack with a layer of HfO₂, less this stack's.", "check_against_measurements": "This method missed its check: for six elements, differences between mean shifts were 0.32 V off, where 0.25 was allowed and predicting no change gives 0.44. That supports a large change's direction, and not its size. The other quantities are unchecked. Measured with Sc alone, in other stacks: −0.05 V for a whole film of its oxide, with fixed charge taken out (Adachi et al., ECS Transactions 11(4), 157, 2007). No measured shift was compared for W.", "limits": "There is no silicon channel, gate metal or fixed charge, and the layer was put at the interface by hand. The potentials have no explicit long-range electrostatics. PET-MAD's energies favour large dipoles more than r²SCAN's do, so it probably exaggerates differences between layers. The slab's free faces can set its gap. The melt's height is fixed by an assumed volume for each oxide, which the added thickness mostly repeats.", "note": "This is one small glass. Its step scatters from glass to glass by 0.6 to 1.2 V, depending on the layer, so only the mean of many is a prediction. A state's shares are as the DFT code divides it among the atoms, and another division would give other shares.", "zero_of_the_shifts": "The blank only adds HfO₂ to HfO₂, which should shift nothing, yet its vacuum step lies 0.26 ± 0.05 V from that of the stack with no layer, for an unknown cause. So the zero of these shifts is unsure by about that much, and those from the blank were mostly more negative than the measured ones. This layer's mean shift is negative from the blank and positive from the stack with no layer, so the calculation doesn't show which way it moves a threshold.", "threshold_shift_of_all_cells_V": {"mean": -0.121, "standard_error": 0.074, "cells": 128, "mean_from_the_stack_with_no_layer": 0.144}, "r2SCAN": {"vacuum_step_hafnia_less_silica_eV": -0.612, "slab_gap_eV": 2.861, "highest_filled_state_shares": {"O": 0.96, "Si": 0.0, "Hf": 0.04, "W": 0.0, "Sc": 0.0}, "lowest_empty_state_shares": {"O": 0.41, "Si": 0.02, "Hf": 0.02, "W": 0.54, "Sc": 0.01}, "threshold_shift_V": -1.006, "largest_force_left_eV_per_angstrom": 0.247, "dopants": {"Sc": {"effective_coordination_number": 5.15, "oxygen_bond_angstrom": 2.111, "share_of_its_oxygens_on_Si": 0.22, "share_of_its_oxygens_on_Hf": 0.61}, "W": {"effective_coordination_number": 4.31, "oxygen_bond_angstrom": 1.808, "share_of_its_oxygens_on_Si": 0.33, "share_of_its_oxygens_on_Hf": 0.33}}, "Si_O_Si_bridges": 42, "oxygens_on_one_Si": 12, "O_O_bonds": 0}, "structure_from_the_learned_potentials": {"cell_angstrom": [10.5, 10.5, 30.0], "elements": "O O O O Si O Si O O O O O Si O O Si Si Si O Si Si O O O Si O Si O O Si O O O Si O O O O O Si Si O O Si O O O O O Si Si O O O O O O Si Si O Si O O O Si Si O O Si O O Si O O Hf Hf O O O O O O O O O Hf Hf O Hf O Hf Hf Hf Hf O O Hf O Hf O O O O O O O O Hf Hf O Hf Hf Hf O O O Hf O O O O O O Hf O Hf O O O O O O Hf Hf O O O Hf O O O O Hf Hf O W O O O Sc O W W O O O Sc O O W O O O Sc Sc O O O O O", "tags": "10110000110111101011100100001110110111110001000101110100000011100101001011211212112221121211122221221211121222221122222121121111121221211112221211111111111111111111111111", "positions_angstrom": [[3.627, 8.422, 10.232], [8.443, 6.073, 7.943], [2.478, 2.903, 15.796], [5.034, 10.229, 11.762], [9.724, 2.888, 8.424], [2.887, 0.908, 8.129], [4.263, 3.494, 7.096], [10.034, 6.24, 5.933], [0.771, 9.475, 10.186], [0.777, 1.382, 11.796], [4.219, 4.968, 6.43], [8.96, 6.614, 14.561], [3.61, 1.786, 9.289], [4.534, 6.07, 10.806], [9.718, 6.174, 10.568], [7.697, 0.242, 5.954], [1.778, 2.692, 11.715], [8.454, 5.959, 6.31], [6.788, 1.861, 11.098], [0.692, 5.707, 11.262], [4.844, 6.382, 12.378], [3.634, 6.554, 8.291], [2.22, 6.694, 6.127], [8.665, 3.335, 12.106], [1.938, 1.7, 7.042], [7.77, 4.581, 5.719], [6.352, 8.117, 6.213], [4.83, 7.526, 6.069], [7.658, 4.397, 10.0], [5.946, 0.498, 10.657], [1.926, 10.31, 16.682], [3.028, 2.708, 6.34], [8.914, 8.742, 9.063], [8.866, 5.405, 9.391], [8.655, 2.882, 7.237], [9.013, 2.11, 9.696], [4.179, 7.853, 12.707], [0.654, 6.264, 12.761], [2.863, 2.115, 10.666], [7.964, 2.911, 10.656], [7.491, 9.409, 8.597], [9.236, 10.458, 5.51], [0.541, 7.594, 8.028], [0.953, 10.241, 11.62], [6.641, 9.567, 5.481], [3.904, 3.24, 8.689], [10.012, 4.357, 9.059], [6.902, 9.89, 10.012], [6.643, 8.289, 7.796], [3.399, 6.829, 9.877], [0.626, 6.785, 17.61], [2.447, 9.856, 12.108], [7.672, 0.173, 7.588], [10.246, 9.671, 12.511], [0.144, 10.117, 7.795], [0.609, 8.67, 5.626], [5.844, 3.1, 6.925], [0.024, 8.908, 8.876], [0.727, 7.261, 6.427], [7.322, 1.73, 5.402], [9.104, 9.85, 13.627], [0.989, 4.055, 11.317], [1.922, 6.34, 10.371], [1.306, 0.767, 5.87], [0.179, 10.134, 6.165], [3.83, 9.109, 11.712], [0.671, 2.4, 7.843], [2.598, 3.018, 13.108], [3.73, 6.478, 6.694], [7.495, 7.1, 5.668], [4.973, 0.995, 9.498], [7.357, 3.101, 6.308], [4.372, 0.668, 18.381], [5.2, 3.785, 18.502], [7.37, 6.987, 24.17], [0.684, 10.406, 20.498], [10.401, 3.7, 18.936], [8.518, 1.738, 24.598], [10.075, 5.33, 20.938], [8.844, 3.489, 22.785], [7.932, 3.666, 20.175], [2.277, 9.372, 19.979], [3.268, 5.234, 24.596], [0.87, 3.485, 22.592], [0.831, 8.737, 24.551], [5.915, 7.388, 17.152], [6.029, 3.242, 20.359], [8.519, 8.736, 24.598], [9.05, 1.984, 18.816], [6.119, 3.49, 22.586], [6.48, 0.427, 17.783], [5.809, 7.088, 20.458], [1.219, 3.302, 20.443], [7.37, 3.488, 24.172], [3.274, 8.741, 24.595], [6.078, 8.739, 24.54], [4.71, 8.74, 23.065], [10.125, 1.826, 20.806], [9.962, 8.738, 23.076], [3.273, 1.738, 24.594], [1.938, 6.635, 18.587], [3.59, 3.488, 22.777], [4.792, 6.725, 18.733], [8.27, 3.506, 17.586], [6.864, 8.452, 15.563], [3.594, 6.988, 22.785], [9.995, 10.47, 18.929], [4.709, 1.74, 23.065], [7.373, 10.486, 24.171], [0.829, 1.739, 24.553], [9.961, 1.739, 23.077], [2.123, 3.486, 24.175], [6.606, 4.056, 16.655], [9.757, 9.788, 15.063], [8.842, 6.991, 22.78], [6.073, 5.239, 24.542], [2.123, 6.988, 24.176], [6.12, 6.986, 22.584], [0.872, 6.991, 22.591], [7.609, 6.602, 20.15], [3.593, 10.49, 22.778], [5.016, 5.169, 20.849], [10.0, 6.757, 18.796], [2.128, 10.487, 24.177], [5.876, 2.04, 16.671], [8.622, 5.224, 19.138], [2.231, 5.444, 14.851], [7.053, 1.481, 19.344], [4.807, 1.772, 20.967], [0.826, 5.242, 24.543], [8.344, 0.563, 17.178], [8.516, 5.24, 24.595], [4.707, 5.237, 23.067], [3.843, 0.077, 20.212], [6.077, 1.741, 24.539], [4.861, 8.861, 20.906], [2.483, 3.552, 18.426], [0.816, 6.807, 20.48], [6.388, 8.938, 18.226], [8.846, 10.488, 22.786], [0.872, 10.487, 22.596], [6.121, 10.487, 22.585], [10.311, 10.262, 16.92], [9.957, 5.241, 23.071], [2.179, 1.472, 20.389], [8.709, 2.682, 13.815], [3.949, 10.342, 14.775], [4.635, 4.098, 15.732], [4.296, 5.132, 13.258], [0.88, 3.524, 17.037], [7.159, 5.78, 17.707], [3.251, 4.092, 14.527], [7.33, 7.23, 14.309], [7.953, 8.777, 13.29], [7.454, 3.454, 14.775], [8.445, 0.898, 13.562], [0.589, 6.782, 14.644], [6.405, 6.005, 15.386], [6.433, 6.588, 12.761], [2.954, 9.239, 15.635], [10.365, 8.593, 20.992], [0.432, 8.12, 16.749], [0.427, 5.544, 16.572], [3.512, 5.22, 19.16], [3.977, 2.449, 17.338], [1.929, 8.318, 14.493], [2.183, 5.126, 20.66], [4.081, 8.049, 16.424], [0.059, 1.774, 17.192], [10.204, 3.086, 14.557]]}, "structure_after_r2SCAN": {"cell_angstrom": [10.5, 10.5, 30.0], "elements": "O O O O Si O Si O O O O O Si O O Si Si Si O Si Si O O O Si O Si O O Si O O O Si O O O O O Si Si O O Si O O O O O Si Si O O O O O O Si Si O Si O O O Si Si O O Si O O Si O O Hf Hf O O O O O O O O O Hf Hf O Hf O Hf Hf Hf Hf O O Hf O Hf O O O O O O O O Hf Hf O Hf Hf Hf O O O Hf O O O O O O Hf O Hf O O O O O O Hf Hf O O O Hf O O O O Hf Hf O W O O O Sc O W W O O O Sc O O W O O O Sc Sc O O O O O", "tags": "10110000110111101011100100001110110111110001000101110100000011100101001011211212112221121211122221221211121222221122222121121111121221211112221211111111111111111111111111", "positions_angstrom": [[3.559, 8.383, 10.233], [8.443, 6.073, 7.943], [2.387, 2.648, 15.712], [4.968, 10.187, 11.734], [9.724, 2.888, 8.424], [2.887, 0.908, 8.129], [4.263, 3.494, 7.096], [10.034, 6.24, 5.933], [0.814, 9.442, 10.153], [0.715, 1.304, 11.749], [4.219, 4.968, 6.43], [8.786, 6.43, 14.483], [3.612, 1.78, 9.284], [4.424, 5.994, 10.778], [9.666, 6.143, 10.568], [7.697, 0.242, 5.954], [1.713, 2.612, 11.663], [8.454, 5.959, 6.31], [6.78, 1.802, 11.098], [0.642, 5.605, 11.206], [4.721, 6.283, 12.355], [3.634, 6.554, 8.291], [2.22, 6.694, 6.127], [8.651, 3.217, 12.123], [1.938, 1.7, 7.042], [7.77, 4.581, 5.719], [6.352, 8.117, 6.213], [4.83, 7.526, 6.069], [7.647, 4.34, 9.991], [5.909, 0.456, 10.655], [1.756, 9.855, 16.676], [3.028, 2.708, 6.34], [8.915, 8.755, 9.064], [8.833, 5.376, 9.389], [8.655, 2.882, 7.237], [9.018, 2.089, 9.684], [4.109, 7.783, 12.693], [0.598, 6.044, 12.736], [2.84, 2.051, 10.65], [7.954, 2.856, 10.655], [7.491, 9.409, 8.597], [9.236, 10.458, 5.51], [0.541, 7.594, 8.028], [0.914, 10.17, 11.605], [6.641, 9.567, 5.481], [3.904, 3.24, 8.689], [10.012, 4.357, 9.059], [6.871, 9.857, 10.004], [6.643, 8.289, 7.796], [3.329, 6.795, 9.867], [0.395, 6.141, 17.469], [2.392, 9.798, 12.142], [7.672, 0.173, 7.588], [10.154, 9.553, 12.382], [0.144, 10.117, 7.795], [0.609, 8.67, 5.626], [5.844, 3.1, 6.925], [0.024, 8.908, 8.876], [0.727, 7.261, 6.427], [7.322, 1.73, 5.402], [9.01, 9.572, 13.505], [0.947, 3.959, 11.2], [1.84, 6.302, 10.321], [1.306, 0.767, 5.87], [0.179, 10.134, 6.165], [3.772, 9.052, 11.718], [0.671, 2.4, 7.843], [2.467, 2.912, 13.073], [3.73, 6.478, 6.694], [7.495, 7.1, 5.668], [4.978, 0.994, 9.479], [7.357, 3.101, 6.308], [4.15, -0.151, 18.208], [4.916, 3.011, 18.346], [7.094, 6.227, 23.983], [0.425, 9.659, 20.322], [10.163, 3.036, 18.767], [8.242, 0.977, 24.411], [9.797, 4.612, 20.745], [8.568, 2.728, 22.598], [7.665, 2.951, 19.943], [2.004, 8.614, 19.777], [2.992, 4.474, 24.408], [0.594, 2.724, 22.405], [0.555, 7.976, 24.363], [5.686, 6.763, 17.005], [5.774, 2.499, 20.205], [8.243, 7.975, 24.411], [8.789, 1.292, 18.657], [5.843, 2.729, 22.398], [6.279, -0.359, 17.538], [5.561, 6.354, 20.263], [0.985, 2.56, 20.258], [7.094, 2.727, 23.984], [2.998, 7.981, 24.407], [5.802, 7.978, 24.352], [4.434, 7.979, 22.878], [9.872, 1.101, 20.608], [9.686, 7.978, 22.889], [2.997, 0.978, 24.407], [1.692, 5.887, 18.432], [3.314, 2.727, 22.59], [4.57, 5.972, 18.521], [8.077, 2.797, 17.4], [6.694, 8.238, 15.592], [3.318, 6.228, 22.598], [9.738, 9.773, 18.749], [4.433, 0.979, 22.877], [7.097, 9.726, 23.984], [0.553, 0.979, 24.366], [9.685, 0.978, 22.89], [1.847, 2.726, 23.988], [6.324, 3.254, 16.638], [9.682, 9.227, 14.892], [8.566, 6.23, 22.592], [5.797, 4.478, 24.355], [1.847, 6.227, 23.988], [5.844, 6.226, 22.396], [0.596, 6.23, 22.404], [7.354, 5.859, 19.948], [3.317, 9.73, 22.591], [4.761, 4.419, 20.651], [9.746, 6.118, 18.626], [1.852, 9.727, 23.989], [5.544, 1.321, 16.505], [8.395, 4.528, 18.931], [2.162, 5.281, 15.008], [6.792, 0.754, 19.097], [4.56, 1.01, 20.769], [0.55, 4.482, 24.356], [8.141, -0.085, 16.987], [8.24, 4.48, 24.407], [4.431, 4.477, 22.88], [3.583, -0.702, 20.048], [5.801, 0.98, 24.351], [4.561, 8.09, 20.736], [2.227, 2.767, 18.359], [0.558, 6.075, 20.318], [6.192, 8.211, 18.22], [8.57, 9.727, 22.598], [0.596, 9.726, 22.408], [5.845, 9.726, 22.398], [10.13, 9.676, 16.786], [9.681, 4.48, 22.883], [1.93, 0.7, 20.242], [8.63, 2.438, 13.786], [3.826, 9.987, 14.857], [4.613, 3.838, 15.548], [4.09, 5.069, 13.219], [0.626, 2.939, 16.868], [6.894, 5.063, 17.463], [3.143, 3.94, 14.514], [7.168, 7.101, 14.236], [7.758, 8.648, 13.154], [7.259, 3.035, 14.698], [8.45, 0.658, 13.572], [0.415, 6.508, 14.612], [6.157, 5.874, 15.13], [6.321, 6.468, 12.637], [2.808, 8.824, 15.612], [10.099, 7.856, 20.812], [0.342, 7.531, 16.642], [0.105, 4.953, 16.41], [3.26, 4.476, 18.998], [3.651, 1.598, 17.26], [1.786, 8.044, 14.384], [1.93, 4.389, 20.51], [3.89, 7.576, 16.364], [-0.159, 1.155, 17.014], [10.071, 2.826, 14.634]]}, "run_times": ["melt and quench of 2 cells with the learned potential PET-MAD, 64 runs (170 atoms): 4,254 to 5,451 s each on 4 vCPUs (AMD EPYC).", "r²SCAN relaxation, 128 runs (170 atoms): 150 to 1,060 s each on 16 vCPUs (AMD EPYC, Intel Xeon).", "HSE06 single point, 4 runs (170 atoms): 448 to 1,343 s each on 16 vCPUs (AMD EPYC, Intel Xeon)."]}